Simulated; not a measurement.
{"formula": "MgPd6Pt", "space_group": "P4/mmm", "property": "plasma frequency and Fermi velocity", "method": {"name": "r²SCAN", "program": "The DFT code and BoltzTraP2 26.3.1", "known_error": "In our tests on 28 metals, its plasma frequencies missed the measured ones by 13% in the median and were mostly too high, most of all in the magnets Fe and FeSn, at 1.7 and 2.6 times the measured."}, "notes": ["BoltzTraP2 interpolated the bands from 2704 irreducible k-points. The sums over the Fermi surface are at 300 K, without spin–orbit coupling. The plasma frequency is Drude's, unscreened. All electrons are taken to have one mean free path λ, which isn't calculated. Correlations that make electrons heavier are left out.", "These are the figures of the magnetic order that is given, and can change much with that order."], "caution": "The crystal's structure or ground state is in some doubt; see the notes after the results.", "structure": {"cell": {"a": 5.494, "c": 3.997}, "sites": [["Mg", "1a", 0, 0, 0], ["Pd", "2f", 0, 0.5, 0], ["Pd", "4k", 0.2505, 0.2505, 0.5], ["Pt", "1c", 0.5, 0.5, 0]], "relaxed_in": "r²SCAN", "starting_structure": "a calculated one from the Alexandria database"}, "values": {"plasma_frequency_eV": 4.63, "rms_fermi_velocity_1e5_m_per_s": 3.0, "resistivity_times_mean_free_path_1e-16_ohm_m2": 8.78, "lowest_plasma_frequency_eV": 4.6, "highest_plasma_frequency_eV": 4.65, "resistivity_times_mean_free_path_along_best_axis_1e-16_ohm_m2": 8.49, "resistivity_times_mean_free_path_along_worst_axis_1e-16_ohm_m2": 8.94, "spin_polarisation_of_current_percent": 8}, "ground_state": {"method": "r²SCAN", "program": "dft", "energy_above_hull_meV_per_atom": 41, "magnetic_order": "ferromagnetic", "kind_of_order_is_decided_in_this_method": false}, "notes_on_the_results": {"notes": ["The plasma frequency is 4.65 eV in the ab plane and 4.60 along c, with a root mean square of 4.63.", "The resistivity times λ is 8.94 × 10⁻¹⁶ Ω m² in the ab plane and 8.49 along c, with a harmonic mean of 8.78.", "The mean plasma frequency is 3.40 eV for the majority spin and 3.14 eV for the minority spin, which add in squares. In these sums the two spins have 0.41 and 0.97 states per eV and atom, with root-mean-square velocities of 4.05 and 2.42 × 10⁵ m/s. With one relaxation time, the current's spin polarisation is 8%, in favour of the majority spin.", "The remaining notes are on the crystal's structure and ground state.", "The crystal lies 41 meV per atom above another structure of this formula, one built by analogy with a form of LiPd₆Pt, in space group Fm-3m.", "The magnetic order is undecided, since the lowest states are too close to rank with confidence. DFT often gives a metal weak moments that the real one lacks, so this one's may not be real.", "The moments vanish in a run with spin–orbit coupling, so the magnetic order that is given may exist only without it."]}, "run_times": {"this_property": ["r²SCAN single point with band energies, 15 runs (8 atoms, 784 k-points, spin-polarised): from 13 s (bands at 70 k-points) to 37 s (bands at 320 k-points) on 16 vCPUs, summing to 5.3 min.", "BoltzTraP2, band interpolation and Boltzmann transport, 5 runs (8 atoms, 21 bands): from 16 s (70 irreducible k-points) to 79 s (2,704 irreducible k-points) on 4 vCPUs (AMD EPYC), summing to 2.7 min.", "Together these used 95 vCPU-minutes."]}}